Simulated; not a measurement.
{"formula": "YPd4Zn2Al", "space_group": "R-3m", "property": "relaxed structure and formation energy", "method": {"name": "r²SCAN", "program": "dft", "known_error": "On alloys and other crystals with few anions or none in our tests, it missed measured formation enthalpies by 0.05 eV per atom and volumes by 1.5% on average. Its competing phases and elements may have used any of our builds. Put on one zero, their energies agreed within 0.13 meV per atom in nine of ten, but about one magnetic run in fifty ended in another state."}, "notes": ["A learned potential took the relaxation's first steps, and DFT finished it. No distortion of lower symmetry was looked for, except any that an order of spins or orbitals brings, so the crystal may be unstable against one.", "The hull is built from a list of measured and predicted phases of these elements, in the same method. Most of those were relaxed by a learned potential and then loosely by DFT, which in a few left the potential's cell as it was.", "In our tests the cohesive energies of 22 transition metals missed by 0.4 eV per atom on average, and a compound carries its elements' errors in proportion.", "The states at the Fermi level are averaged over about 0.1 eV.", "A label such as Pd1 counts that element's sites, in the structure's order.", "Our list of phases has no other structure of this formula, so none was compared."], "values": {"formation_energy_eV_per_atom": -0.741, "energy_above_hull_meV_per_atom": 63, "cohesive_energy_eV_per_atom": 4.12, "band_gap_eV": 0.0, "states_at_fermi_level_per_eV_per_atom": 0.39, "unenhanced_sommerfeld_coefficient_mJ_per_K2_per_mol_of_atoms": 0.91, "density_g_per_cm3": 8.75, "volume_Å3_per_atom": 15.96, "magnetic_order": "none", "dimensions_of_bonding": 3, "is_polar": false, "nearest_neighbours_Å": {"Pd–Al": 2.45, "Pd–Zn": 2.62, "Y–Pd": 2.88}, "neighbours": {"Y": "8 Pd (6 at 2.88 and 2 at 2.97 Å) and 6 Zn at 3.20 Å", "Pd1": "4 Zn (1 at 2.65 and 3 at 2.75 Å), 3 Al at 2.68 Å, 1 Y at 2.97 Å and 6 Pd (3 at 3.02 and 3 at 3.03 Å)", "Pd2": "1 Al at 2.45 Å, 4 Zn (3 at 2.62 and 1 at 3.26 Å), 3 Y at 2.88 Å and 3 Pd at 3.03 Å", "Zn": "8 Pd (7 at 2.62 to 2.75 and 1 at 3.26 Å), 3 Al at 3.15 Å and 3 Y at 3.20 Å", "Al": "8 Pd (2 at 2.45 and 6 at 2.68 Å) [cube]"}, "lowest_mixture_of_other_formulas": [{"formula": "YPd5Al2", "space_group": "I4/mmm", "share_of_atoms": 0.5, "formation_energy_eV_per_atom": -0.957, "structure_is_from": "the Materials Project"}, {"formula": "YPd2Zn3", "space_group": "P6/mmm", "share_of_atoms": 0.375, "formation_energy_eV_per_atom": -0.668, "structure_is_by_analogy": true}, {"formula": "PdZn", "space_group": "P4/mmm", "share_of_atoms": 0.125, "formation_energy_eV_per_atom": -0.596, "structure_is_from": "the Materials Project"}], "energy_above_that_mixture_meV_per_atom": 63}, "structure": {"cell": {"a": 4.418, "c": 22.653}, "sites": [["Y", "3a", 0, 0, 0], ["Pd", "6c", 0, 0, 0.131], ["Pd", "6c", 0, 0, 0.392], ["Zn", "6c", 0, 0, 0.248], ["Al", "3b", 0, 0, 0.5]], "relaxed_in": "r²SCAN", "before_relaxation": {"source": "a calculated one from the Alexandria database", "space_group": "R-3m", "cell": {"a": 4.471, "c": 22.69}, "sites": [["Y", "3a", 0, 0, 0], ["Pd", "6c", 0, 0, 0.131], ["Pd", "6c", 0, 0, 0.3911], ["Zn", "6c", 0, 0, 0.2491], ["Al", "3b", 0, 0, 0.5]]}}, "notes_on_the_results": {"notes": ["The formation energy is relative to hcp Y (ferromagnetic in r²SCAN, unlike the real metal; the moments lower that metal by about 40 meV per Y atom), fcc Pd (ferromagnetic in r²SCAN, unlike the real metal; the moments lower that metal by about 10 meV per Pd atom), hcp Zn and fcc Al.", "No lower state came from starting with parallel spins."]}, "run_times": {"relaxation_and_ground_state": ["The learned potential PET-MAD, first guess at the structure, which DFT may not use (8 atoms): 13 s on 4 vCPUs (AMD EPYC).", "r²SCAN single point, 5 runs (8 atoms): from 9 s (81 k-points, spin-polarised) to 20 s (864 k-points) on 4 vCPUs (AMD EPYC), summing to 62 s.", "r²SCAN relaxation, 2 runs (8 atoms): 10 s (338 k-points, 7 steps) and 13 s (864 k-points, 6 steps) on 16 vCPUs (AMD EPYC).", "r²SCAN single point with band energies (8 atoms, 392 k-points, bands at 180 k-points): 9 s on 16 vCPUs (AMD EPYC).", "Together these used 14 vCPU-minutes."]}}